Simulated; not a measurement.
{"formula": "Na2CuBe2O4", "space_group": "C2/m", "property": "relaxed structure and formation energy", "method": {"name": "r²SCAN", "program": "dft", "known_error": "On oxides and halides in our tests, it missed measured formation enthalpies by 0.07 eV per atom and volumes by 1% on average. Its competing phases and elements may have used any of our builds. Put on one zero, their energies agreed within 0.13 meV per atom in nine of ten, but about one magnetic run in fifty ended in another state."}, "notes": ["The hull is built from a list of measured and predicted phases of these elements, in the same method. Most of those were relaxed by a learned potential and then loosely by DFT, which in a few left the potential's cell as it was.", "In our tests the cohesive energies of 22 transition metals missed by 0.4 eV per atom on average, and a compound carries its elements' errors in proportion.", "A label such as O1 counts that element's sites, in the structure's order.", "The formation energy is relative to bcc Na, fcc Cu, hcp Be and O₂ molecules.", "Our list of phases has no other structure of this formula, so none was compared.", "r²SCAN binds monovalent Cu in oxides too weakly against divalent Cu and the metal, by about 0.1 eV for each Cu atom in our test against measurement. So it makes Cu₂O unstable against CuO and Cu, though the real one is stable.", "Its gap is called direct or indirect in the zone of the magnetic cell, which is 4 times as large as the crystal's primitive cell and folds its bands.", "r²SCAN can choose the wrong magnetic order, or give one to a crystal that really has none."], "caution": "Some of these results are doubtful; see the notes after them.", "structure": {"cell": {"a": 13.62, "b": 2.83, "c": 5.05, "beta": 94.68}, "sites": [["Na", "4i", 0.1496, 0, 0.5765], ["Cu", "2a", 0, 0, 0], ["Be", "4i", 0.3115, 0, 0.9655], ["O", "4i", 0.2211, 0, 0.1865], ["O", "4i", 0.4184, 0, 0.1233]], "relaxed_in": "r²SCAN", "before_relaxation": {"source": "a calculated one from the Alexandria database", "space_group": "C2/m", "cell": {"a": 13.764, "b": 2.863, "c": 5.108, "beta": 94.48}, "sites": [["Na", "4i", 0.1489, 0, 0.5744], ["Cu", "2a", 0, 0, 0], ["Be", "4i", 0.3113, 0, 0.9657], ["O", "4i", 0.2209, 0, 0.1854], ["O", "4i", 0.4176, 0, 0.1231]]}}, "values": {"formation_energy_eV_per_atom": -1.983, "energy_above_hull_meV_per_atom": 33, "cohesive_energy_eV_per_atom": 4.76, "band_gap_eV": 1.72, "gap_is_direct": false, "least_direct_gap_eV": 1.75, "density_g_per_cm3": 3.28, "volume_Å3_per_atom": 10.78, "magnetic_order": "antiferromagnetic", "kind_of_order_is_decided_in_this_method": true, "net_moment_μB_per_formula_unit": 0.0, "dimensions_of_bonding": 3, "is_polar": false, "nearest_neighbours_Å": {"Be–O": 1.6, "Cu–O": 1.93, "Na–O": 2.27}, "neighbours": {"Na": "5 O (1 at 2.27, 2 at 2.32 and 2 at 2.49 Å) [1 more O at 3.15 Å]", "Cu": "4 O at 1.93 Å [CuO₄ square, angles 86 to 94°]", "Be": "4 O (1 at 1.60, 2 at 1.65 and 1 at 1.73 Å) [BeO₄, with angles of 97, 110, 115 and 118°]", "O1": "3 Be (2 at 1.65 and 1 at 1.73 Å) and 3 Na (1 at 2.27 and 2 at 2.49 Å)", "O2": "1 Be at 1.60 Å, 2 Cu at 1.93 Å and 2 Na at 2.32 Å"}, "shortest_distances_of_other_pairs_Å": {"Be–Be": 2.24, "Na–Be": 2.73, "Na–Na": 2.83, "Cu–Cu": 2.83, "Cu–Be": 2.92, "Na–Cu": 3.07}, "lowest_mixture_of_other_formulas": [{"formula": "BeO", "space_group": "P6_3mc", "share_of_atoms": 0.37, "formation_energy_eV_per_atom": -2.978, "structure_is_from": "the Materials Project"}, {"formula": "Na3Cu2O4", "space_group": "P2_1/c", "share_of_atoms": 0.333, "formation_energy_eV_per_atom": -1.22, "structure_is_from": "the Materials Project"}, {"formula": "Na2BeO2", "space_group": "P2_1/c", "share_of_atoms": 0.185, "formation_energy_eV_per_atom": -2.075, "structure_is_from": "the Materials Project"}, {"formula": "NaCuO", "space_group": "I4/mmm", "share_of_atoms": 0.111, "formation_energy_eV_per_atom": -1.102, "structure_is_from": "the Materials Project"}], "energy_above_that_mixture_meV_per_atom": 33}, "notes_on_the_results": {"notes": ["DFT reaches this structure both by itself and after a learned potential has taken the relaxation's first steps. No distortion of lower symmetry was looked for, except any that an order of spins or orbitals brings, so the crystal may be unstable against one.", "Through its 5 O, Na shares edges with 4 Na, 1 Cu and 3 Be, and corners with 2 Cu and 5 Be. Through its 4 O, Cu shares edges with 2 Na and 2 Cu, and corners with 4 Na and 4 Be. Through its 4 O, Be shares edges with 3 Na and 2 Be, and corners with 5 Na, 2 Cu and 2 Be (Be–O–Be 118°).", "Without a U, the gap in r²SCAN of a compound with moments on an open d shell can be several times too narrow."]}, "run_times": {"relaxation_and_ground_state": ["The learned potential PET-MAD, first guess at the structure, which DFT may not use (9 atoms): 16 s on 4 vCPUs (Intel Xeon).", "r²SCAN single point, 12 runs: from 5 s (9 atoms, 135 k-points, light settings) to 12 s (18 atoms, 60 k-points, spin-polarised, light settings) on 4 vCPUs (Intel Xeon), summing to 99 s.", "r²SCAN single point, 10 runs (spin-polarised): from 7 s (18 atoms, 60 k-points, light settings) to 28 s (36 atoms, 160 k-points) on 16 vCPUs (Intel Xeon), summing to 1.8 min.", "r²SCAN relaxation, 3 runs (spin-polarised): from 6 s (9 atoms, 135 k-points, 2 steps) to 23 s (36 atoms, 3×3×3 k-mesh, 4 steps) on 16 vCPUs (Intel Xeon), summing to 40 s.", "r²SCAN relaxation (9 atoms, 60 k-points, spin-polarised, 5 steps): 10 s on 4 vCPUs (Intel Xeon).", "r²SCAN single point with band energies, 2 runs (36 atoms, 160 k-points, spin-polarised): 69 s (bands at 58 k-points) and 84 s (bands at 124 k-points) on 16 vCPUs (Intel Xeon).", "Together these used 89 vCPU-minutes."]}}